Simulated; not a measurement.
{"material": "amorphous Ca₂Y₂O₅ on 4H-SiC", "family": "amorphous insulators on GaN and silicon carbide", "design": {"channel": "4H-SiC", "host": "Y", "guest": "Ca", "share": 0.5, "nitrogen": 0}, "what": "one periodic stack of amorphous Ca₂Y₂O₅ and 4H-SiC(0001), with two interfaces", "formula": "Ca22Y22C120H24O67Si120", "method": "Quenched from the melt with the learned potential PET-MAD, and partly relaxed in r²SCAN with the channel's inner planes held. The barriers use this stack's line-up, HSE06 edges for the channel, and dielectric-dependent PBE0 edges for the vibrating glass. The channel is two mirrored halves, whose backs are capped with hydrogen and face each other across a gap.", "check_against_measurements": {"summary": "Barriers for holes were compared with 18 photoemission values from three groups, mostly of simple oxides on GaN. A change of insulator within one group's values was 0.63 eV off, against 1.03 eV for predicting no change, but among the metal oxides alone it was hardly better than predicting no change. Barriers for electrons failed the same check (1.6 eV off, no better than no change), and oxynitrides, the interface's own dipole and the other properties are unchecked.", "properties": {"barrier for holes": {"bar": "missed, with an error in a change of 0.63 eV, where 0.5 was allowed and predicting no change gives 1.03", "least_change_taken_as_resolved": "0.65 eV"}}, "failed": {"barrier for electrons": "an error in a change of 1.63 eV, against a bar of 0.50 and 1.60 for predicting no change"}}, "known_limit": "Against 12 measured cases on GaN and SiC, ten of this method's conduction edges were within about 0.8 eV, as often high as low. MgO's was about 3 eV too low, and that of an oxide of Al and Ti 1.5 eV too high. So a change in the barrier for electrons between insulators was no better than predicting none.", "caveats": ["By our own rule, a cell is partly crystallised if its cations' strongest Bragg peak is over half a perfect crystal's. Glassy ones have 0.15 to 0.4 of it, and some lie between.", "The hybrid's gaps of these glasses can miss those of real films by about 2 eV either way. Silica's is 9.9 eV against a measured 8.9 (Afanas'ev and Stesmans, 2000), and MgO's barriers on GaN are 2.3 eV for holes and 0.1 for electrons, against a measured 1.2 and 2.8 (Supardan and colleagues, 2019)."], "quench_ps": 13.8, "partly_crystallised": false, "strongest_bragg_peak_of_the_cations": 0.419, "barriers_ev": {"electrons": 0.29, "holes": 1.901}, "r2scan_gap_at_one_k_point_ev": 1.646, "largest_force_left_ev_angstrom": 0.038, "structure_from_learned_potential": {"lattice_angstrom": [[9.228, 5.328, 0.0], [-9.228, 5.328, 0.0], [0.0, 0.0, 47.149]], "sites_fractional": [["Si", 0.0068, 0.4999, 0.5816], ["Si", 0.1655, 0.8332, 0.5847], ["Si", 0.0048, 0.001, 0.5816], ["Si", 0.1652, 0.327, 0.5824], ["Si", 0.3374, 0.668, 0.5816], ["Si", 0.3444, 0.1681, 0.5821], ["Si", 0.4962, 0.4992, 0.5813], ["Si", 0.6731, 0.8335, 0.5815], ["Si", 0.5007, 0.9938, 0.5818], ["Si", 0.6716, 0.3346, 0.5816], ["Si", 0.8305, 0.6608, 0.5817], ["Si", 0.8344, 0.1659, 0.5764], ["C", 0.17, 0.6694, 0.5687], ["C", 0.3352, 0.997, 0.5689], ["C", 0.173, 0.1656, 0.5685], ["C", 0.3286, 0.4969, 0.5678], ["C", 0.5055, 0.8324, 0.5677], ["C", 0.5056, 0.3356, 0.5678], ["C", 0.667, 0.6653, 0.5679], ["C", 0.8376, 0.9998, 0.5673], ["C", 0.6654, 0.1644, 0.5678], ["C", 0.8378, 0.4988, 0.568], ["C", 0.9989, 0.8309, 0.5689], ["C", 0.0026, 0.332, 0.5672], ["Si", 0.1672, 0.6678, 0.5286], ["Si", 0.3329, 0.9988, 0.5286], ["Si", 0.1683, 0.1667, 0.5283], ["Si", 0.3319, 0.4992, 0.5281], ["Si", 0.5006, 0.8328, 0.528], ["Si", 0.5009, 0.3339, 0.5281], ["Si", 0.6666, 0.6664, 0.5281], ["Si", 0.834, 0.9996, 0.5273], ["Si", 0.6658, 0.1662, 0.5275], ["Si", 0.8341, 0.5002, 0.5281], ["Si", 0.0001, 0.8328, 0.5286], ["Si", 0.0009, 0.3335, 0.5274], ["C", 0.1667, 0.5, 0.5146], ["C", 0.3333, 0.8333, 0.5146], ["C", 0.1667, 1.0, 0.5146], ["C", 0.3333, 0.3333, 0.5146], ["C", 0.5, 0.6667, 0.5146], ["C", 0.5, 0.1667, 0.5146], ["C", 0.6667, 0.5, 0.5146], ["C", 0.8333, 0.8333, 0.5146], ["C", 0.6667, 1.0, 0.5146], ["C", 0.8333, 0.3333, 0.5146], ["C", 0.0, 0.6667, 0.5146], ["C", 0.0, 0.1667, 0.5146], ["Si", 0.1667, 0.5, 0.4744], ["Si", 0.3333, 0.8333, 0.4744], ["Si", 0.1667, 1.0, 0.4744], ["Si", 0.3333, 0.3333, 0.4744], ["Si", 0.5, 0.6667, 0.4744], ["Si", 0.5, 0.1667, 0.4744], ["Si", 0.6667, 0.5, 0.4744], ["Si", 0.8333, 0.8333, 0.4744], ["Si", 0.6667, 1.0, 0.4744], ["Si", 0.8333, 0.3333, 0.4744], ["Si", 0.0, 0.6667, 0.4744], ["Si", 0.0, 0.1667, 0.4744], ["C", 0.1667, 0.6667, 0.461], ["C", 0.3333, 0.0, 0.461], ["C", 0.1667, 0.1667, 0.461], ["C", 0.3333, 0.5, 0.461], ["C", 0.5, 0.8333, 0.461], ["C", 0.5, 0.3333, 0.461], ["C", 0.6667, 0.6667, 0.461], ["C", 0.8333, 0.0, 0.461], ["C", 0.6667, 0.1667, 0.461], ["C", 0.8333, 0.5, 0.461], ["C", 0.0, 0.8333, 0.461], ["C", 0.0, 0.3333, 0.461], ["Si", 0.1667, 0.6667, 0.421], ["Si", 0.3333, 0.0, 0.421], ["Si", 0.1667, 0.1667, 0.421], ["Si", 0.3333, 0.5, 0.421], ["Si", 0.5, 0.8333, 0.421], ["Si", 0.5, 0.3333, 0.421], ["Si", 0.6667, 0.6667, 0.421], ["Si", 0.8333, 0.0, 0.421], ["Si", 0.6667, 0.1667, 0.421], ["Si", 0.8333, 0.5, 0.421], ["Si", 0.0, 0.8333, 0.421], ["Si", 0.0, 0.3333, 0.421], ["C", 1.0, 0.5, 0.4078], ["C", 0.1667, 0.8333, 0.4078], ["C", 0.0, 0.0, 0.4078], ["C", 0.1667, 0.3333, 0.4078], ["C", 0.3333, 0.6667, 0.4078], ["C", 0.3333, 0.1667, 0.4078], ["C", 0.5, 0.5, 0.4078], ["C", 0.6667, 0.8333, 0.4078], ["C", 0.5, 1.0, 0.4078], ["C", 0.6667, 0.3333, 0.4078], ["C", 0.8333, 0.6667, 0.4078], ["C", 0.8333, 0.1667, 0.4078], ["Si", 1.0, 0.5, 0.3676], ["Si", 0.1667, 0.8333, 0.3676], ["Si", 0.0, 0.0, 0.3676], ["Si", 0.1667, 0.3333, 0.3676], ["Si", 0.3333, 0.6667, 0.3676], ["Si", 0.3333, 0.1667, 0.3676], ["Si", 0.5, 0.5, 0.3676], ["Si", 0.6667, 0.8333, 0.3676], ["Si", 0.5, 1.0, 0.3676], ["Si", 0.6667, 0.3333, 0.3676], ["Si", 0.8333, 0.6667, 0.3676], ["Si", 0.8333, 0.1667, 0.3676], ["C", 0.1667, 0.6667, 0.3542], ["C", 0.3333, 0.0, 0.3542], ["C", 0.1667, 0.1667, 0.3542], ["C", 0.3333, 0.5, 0.3542], ["C", 0.5, 0.8333, 0.3542], ["C", 0.5, 0.3333, 0.3542], ["C", 0.6667, 0.6667, 0.3542], ["C", 0.8333, 0.0, 0.3542], ["C", 0.6667, 0.1667, 0.3542], ["C", 0.8333, 0.5, 0.3542], ["C", 0.0, 0.8333, 0.3542], ["C", 0.0, 0.3333, 0.3542], ["H", 0.1667, 0.6667, 0.3315], ["H", 0.3333, 0.0, 0.3315], ["H", 0.1667, 0.1667, 0.3315], ["H", 0.3333, 0.5, 0.3315], ["H", 0.5, 0.8333, 0.3315], ["H", 0.5, 0.3333, 0.3315], ["H", 0.6667, 0.6667, 0.3315], ["H", 0.8333, 0.0, 0.3315], ["H", 0.6667, 0.1667, 0.3315], ["H", 0.8333, 0.5, 0.3315], ["H", 0.0, 0.8333, 0.3315], ["H", 0.0, 0.3333, 0.3315], ["Si", 0.006, 0.5105, 0.9992], ["Si", 0.1655, 0.8418, 0.0001], ["Si", 0.9991, 0.0073, 0.9985], ["Si", 0.1661, 0.3384, 0.9986], ["Si", 0.3341, 0.6768, 0.9997], ["Si", 0.3339, 0.1725, 0.9996], ["Si", 0.5021, 0.5031, 0.9995], ["Si", 0.6676, 0.838, 0.9992], ["Si", 0.4948, 0.0058, 0.9992], ["Si", 0.6675, 0.3385, 0.9995], ["Si", 0.834, 0.6708, 0.0047], ["Si", 0.8329, 0.1741, 0.9975], ["C", 0.1679, 0.675, 0.0136], ["C", 0.3307, 0.0051, 0.014], ["C", 0.1658, 0.1718, 0.0128], ["C", 0.3344, 0.5059, 0.0122], ["C", 0.5017, 0.8395, 0.013], ["C", 0.5016, 0.3379, 0.0135], ["C", 0.6663, 0.6706, 0.0136], ["C", 0.8332, 0.0068, 0.0123], ["C", 0.6669, 0.1714, 0.0126], ["C", 0.836, 0.5041, 0.0135], ["C", 0.999, 0.8404, 0.0137], ["C", 0.9997, 0.3391, 0.0122], ["Si", 0.1672, 0.6681, 0.0534], ["Si", 0.3331, 0.0008, 0.0534], ["Si", 0.1663, 0.1676, 0.0529], ["Si", 0.3333, 0.5007, 0.0527], ["Si", 0.5004, 0.8346, 0.053], ["Si", 0.5, 0.3336, 0.0532], ["Si", 0.6662, 0.6672, 0.0538], ["Si", 0.8333, 0.002, 0.0527], ["Si", 0.6668, 0.1671, 0.0527], ["Si", 0.8338, 0.5001, 0.0538], ["Si", 0.0001, 0.835, 0.0539], ["Si", 0.9998, 0.3339, 0.0527], ["C", 0.1667, 0.5, 0.0666], ["C", 0.3333, 0.8333, 0.0666], ["C", 0.1667, 1.0, 0.0666], ["C", 0.3333, 0.3333, 0.0666], ["C", 0.5, 0.6667, 0.0666], ["C", 0.5, 0.1667, 0.0666], ["C", 0.6667, 0.5, 0.0666], ["C", 0.8333, 0.8333, 0.0666], ["C", 0.6667, 1.0, 0.0666], ["C", 0.8333, 0.3333, 0.0666], ["C", 0.0, 0.6667, 0.0666], ["C", 0.0, 0.1667, 0.0666], ["Si", 0.1667, 0.5, 0.1068], ["Si", 0.3333, 0.8333, 0.1068], ["Si", 0.1667, 1.0, 0.1068], ["Si", 0.3333, 0.3333, 0.1068], ["Si", 0.5, 0.6667, 0.1068], ["Si", 0.5, 0.1667, 0.1068], ["Si", 0.6667, 0.5, 0.1068], ["Si", 0.8333, 0.8333, 0.1068], ["Si", 0.6667, 1.0, 0.1068], ["Si", 0.8333, 0.3333, 0.1068], ["Si", 0.0, 0.6667, 0.1068], ["Si", 0.0, 0.1667, 0.1068], ["C", 0.1667, 0.6667, 0.1202], ["C", 0.3333, 0.0, 0.1202], ["C", 0.1667, 0.1667, 0.1202], ["C", 0.3333, 0.5, 0.1202], ["C", 0.5, 0.8333, 0.1202], ["C", 0.5, 0.3333, 0.1202], ["C", 0.6667, 0.6667, 0.1202], ["C", 0.8333, 0.0, 0.1202], ["C", 0.6667, 0.1667, 0.1202], ["C", 0.8333, 0.5, 0.1202], ["C", 0.0, 0.8333, 0.1202], ["C", 0.0, 0.3333, 0.1202], ["Si", 0.1667, 0.6667, 0.1602], ["Si", 0.3333, 0.0, 0.1602], ["Si", 0.1667, 0.1667, 0.1602], ["Si", 0.3333, 0.5, 0.1602], ["Si", 0.5, 0.8333, 0.1602], ["Si", 0.5, 0.3333, 0.1602], ["Si", 0.6667, 0.6667, 0.1602], ["Si", 0.8333, 0.0, 0.1602], ["Si", 0.6667, 0.1667, 0.1602], ["Si", 0.8333, 0.5, 0.1602], ["Si", 0.0, 0.8333, 0.1602], ["Si", 0.0, 0.3333, 0.1602], ["C", 1.0, 0.5, 0.1734], ["C", 0.1667, 0.8333, 0.1734], ["C", 0.0, 0.0, 0.1734], ["C", 0.1667, 0.3333, 0.1734], ["C", 0.3333, 0.6667, 0.1734], ["C", 0.3333, 0.1667, 0.1734], ["C", 0.5, 0.5, 0.1734], ["C", 0.6667, 0.8333, 0.1734], ["C", 0.5, 1.0, 0.1734], ["C", 0.6667, 0.3333, 0.1734], ["C", 0.8333, 0.6667, 0.1734], ["C", 0.8333, 0.1667, 0.1734], ["Si", 1.0, 0.5, 0.2136], ["Si", 0.1667, 0.8333, 0.2136], ["Si", 0.0, 0.0, 0.2136], ["Si", 0.1667, 0.3333, 0.2136], ["Si", 0.3333, 0.6667, 0.2136], ["Si", 0.3333, 0.1667, 0.2136], ["Si", 0.5, 0.5, 0.2136], ["Si", 0.6667, 0.8333, 0.2136], ["Si", 0.5, 1.0, 0.2136], ["Si", 0.6667, 0.3333, 0.2136], ["Si", 0.8333, 0.6667, 0.2136], ["Si", 0.8333, 0.1667, 0.2136], ["C", 0.1667, 0.6667, 0.227], ["C", 0.3333, 0.0, 0.227], ["C", 0.1667, 0.1667, 0.227], ["C", 0.3333, 0.5, 0.227], ["C", 0.5, 0.8333, 0.227], ["C", 0.5, 0.3333, 0.227], ["C", 0.6667, 0.6667, 0.227], ["C", 0.8333, 0.0, 0.227], ["C", 0.6667, 0.1667, 0.227], ["C", 0.8333, 0.5, 0.227], ["C", 0.0, 0.8333, 0.227], ["C", 0.0, 0.3333, 0.227], ["H", 0.1667, 0.6667, 0.2497], ["H", 0.3333, 0.0, 0.2497], ["H", 0.1667, 0.1667, 0.2497], ["H", 0.3333, 0.5, 0.2497], ["H", 0.5, 0.8333, 0.2497], ["H", 0.5, 0.3333, 0.2497], ["H", 0.6667, 0.6667, 0.2497], ["H", 0.8333, 0.0, 0.2497], ["H", 0.6667, 0.1667, 0.2497], ["H", 0.8333, 0.5, 0.2497], ["H", 0.0, 0.8333, 0.2497], ["H", 0.0, 0.3333, 0.2497], ["O", 0.963, 0.9697, 0.9044], ["Y", 0.9246, 0.6566, 0.8122], ["O", 0.648, 0.3626, 0.6761], ["O", 0.8567, 0.4576, 0.8521], ["Y", 0.8516, 0.0752, 0.7759], ["O", 0.532, 0.7643, 0.8527], ["O", 0.6803, 0.3532, 0.9653], ["O", 0.3524, 0.6819, 0.6158], ["O", 0.8509, 0.1024, 0.8482], ["O", 0.2638, 0.9145, 0.9047], ["O", 0.9648, 0.6121, 0.9087], ["Ca", 0.1003, 0.2498, 0.7072], ["O", 0.0839, 0.235, 0.7896], ["O", 0.1902, 0.438, 0.8519], ["Y", 0.0767, 0.5374, 0.8701], ["Ca", 0.5527, 0.0887, 0.7996], ["O", 0.8155, 0.6437, 0.6164], ["O", 0.088, 0.8421, 0.7906], ["O", 0.4772, 0.4999, 0.6146], ["Ca", 0.8663, 0.4917, 0.6452], ["O", 0.9688, 0.043, 0.6724], ["O", 0.84, 0.7528, 0.8486], ["O", 0.5497, 0.1626, 0.7293], ["Ca", 0.0094, 0.1838, 0.93], ["O", 0.8752, 0.1265, 0.7297], ["O", 0.3699, 0.1751, 0.6162], ["Ca", 0.5564, 0.4932, 0.6535], ["Ca", 0.4016, 0.5346, 0.876], ["Y", 0.1795, 0.7205, 0.9337], ["O", 0.1648, 0.3434, 0.9639], ["Y", 0.4286, 0.2527, 0.7075], ["O", 0.5625, 0.8035, 0.7257], ["Ca", 0.093, 0.9097, 0.7469], ["Y", 0.6412, 0.6904, 0.7576], ["O", 0.96, 0.6957, 0.673], ["Ca", 0.6315, 0.9853, 0.9409], ["Y", 0.7595, 0.8913, 0.875], ["O", 0.8455, 0.8087, 0.7302], ["Y", 0.775, 0.9294, 0.7029], ["Ca", 0.6768, 0.3741, 0.7646], ["O", 0.3261, 0.6836, 0.9652], ["Y", 0.3181, 0.3262, 0.7738], ["O", 0.0146, 0.5278, 0.9648], ["Ca", 0.504, 0.3268, 0.9349], ["Y", 0.4368, 0.9201, 0.7311], ["O", 0.3372, 0.1797, 0.9656], ["Y", 0.4109, 0.8747, 0.8743], ["O", 0.511, 0.9891, 0.6165], ["O", 0.2061, 0.1279, 0.8488], ["O", 0.4562, 0.2514, 0.7956], ["Ca", 0.2062, 0.1645, 0.6457], ["O", 0.1428, 0.3057, 0.6168], ["O", 0.0009, 0.0088, 0.6161], ["O", 0.2374, 0.18, 0.7358], ["Y", 0.7495, 0.5531, 0.879], ["Ca", 0.4056, 0.5778, 0.7065], ["Ca", 0.2432, 0.7576, 0.8024], ["O", 0.3302, 0.3711, 0.678], ["O", 0.8829, 0.4716, 0.7303], ["Ca", 0.7671, 0.2515, 0.7054], ["O", 0.6668, 0.0473, 0.6692], ["O", 0.9975, 0.0056, 0.964], ["O", 0.6691, 0.338, 0.9018], ["Y", 0.3443, 0.5166, 0.9401], ["O", 0.2917, 0.6443, 0.9034], ["O", 0.1853, 0.471, 0.7298], ["Ca", 0.1862, 0.0275, 0.9353], ["O", 0.2051, 0.8123, 0.7193], ["Y", 0.5346, 0.1604, 0.646], ["O", 0.7307, 0.5861, 0.7875], ["Ca", 0.2072, 0.8425, 0.6654], ["O", 0.6392, 0.999, 0.8942], ["O", 0.1948, 0.7619, 0.8508], ["O", 0.3365, 0.3612, 0.9109], ["Y", 0.6059, 0.6628, 0.8206], ["Ca", 0.9017, 0.1676, 0.6425], ["Y", 0.5268, 0.8232, 0.6461], ["O", 0.6672, 0.7319, 0.6708], ["O", 0.8335, 0.1815, 0.9621], ["Ca", 0.0101, 0.4038, 0.7677], ["O", 0.5184, 0.0944, 0.8481], ["Ca", 0.0959, 0.9029, 0.8695], ["O", 0.1555, 0.8384, 0.6188], ["Y", 0.8491, 0.3931, 0.9335], ["O", 0.0432, 0.5538, 0.799], ["O", 0.1503, 0.8477, 0.9659], ["Y", 0.0769, 0.2239, 0.8374], ["Y", 0.8807, 0.8244, 0.6451], ["O", 0.6725, 0.6854, 0.9026], ["O", 0.6952, 0.8479, 0.616], ["O", 0.5495, 0.4756, 0.7308], ["Y", 0.4328, 0.2428, 0.842], ["O", 0.3439, 0.0842, 0.673], ["O", 0.9879, 0.3782, 0.6747], ["Y", 0.7467, 0.2154, 0.8703], ["O", 0.6812, 0.3289, 0.6161], ["O", 0.7718, 0.2218, 0.7812], ["Ca", 0.8268, 0.7899, 0.939], ["O", 0.4803, 0.0064, 0.9656], ["Y", 0.0911, 0.5785, 0.7069], ["Ca", 0.7846, 0.5944, 0.7072], ["O", 0.5103, 0.5065, 0.965], ["O", 0.319, 0.6953, 0.6756], ["O", 0.4451, 0.5525, 0.7861], ["O", 0.4221, 0.903, 0.7743], ["O", 0.549, 0.474, 0.8507], ["O", 0.9402, 0.3156, 0.9008], ["Ca", 0.2013, 0.4989, 0.6439], ["O", 0.7158, 0.8588, 0.7904], ["O", 0.018, 0.4878, 0.6154], ["O", 0.6726, 0.8317, 0.9649]]}, "structure_after_r2scan": {"lattice_angstrom": [[9.228, 5.328, 0.0], [-9.228, 5.328, 0.0], [0.0, 0.0, 47.149]], "sites_fractional": [["Si", 0.0035, 0.4987, 0.5814], ["Si", 0.1638, 0.8314, 0.5848], ["Si", 0.0024, 0.9967, 0.5819], ["Si", 0.1632, 0.3224, 0.5823], ["Si", 0.3324, 0.6637, 0.5816], ["Si", 0.3426, 0.1671, 0.5823], ["Si", 0.4958, 0.5004, 0.5815], ["Si", 0.6699, 0.8305, 0.5817], ["Si", 0.4982, 0.989, 0.5816], ["Si", 0.6684, 0.3316, 0.5816], ["Si", 0.8287, 0.6572, 0.5814], ["Si", 0.8329, 0.1649, 0.5721], ["C", 0.1673, 0.6675, 0.5687], ["C", 0.3342, 0.9961, 0.5693], ["C", 0.1704, 0.1617, 0.5687], ["C", 0.3264, 0.4939, 0.5681], ["C", 0.5023, 0.8282, 0.5679], ["C", 0.5036, 0.335, 0.5683], ["C", 0.6665, 0.6645, 0.5678], ["C", 0.8356, 0.9984, 0.5677], ["C", 0.6632, 0.1615, 0.5678], ["C", 0.8349, 0.4952, 0.5679], ["C", 0.997, 0.8284, 0.569], ["C", 0.0014, 0.3307, 0.5673], ["Si", 0.1666, 0.6677, 0.5286], ["Si", 0.3326, 0.9984, 0.5288], ["Si", 0.1683, 0.1658, 0.5284], ["Si", 0.3316, 0.4985, 0.5283], ["Si", 0.4997, 0.8315, 0.5281], ["Si", 0.5007, 0.3342, 0.5283], ["Si", 0.6661, 0.6661, 0.5281], ["Si", 0.8337, 0.9988, 0.5269], ["Si", 0.6649, 0.1658, 0.527], ["Si", 0.8336, 0.4998, 0.5281], ["Si", 0.0002, 0.8324, 0.5287], ["Si", 0.0014, 0.3341, 0.5269], ["C", 0.1667, 0.5, 0.5146], ["C", 0.3333, 0.8333, 0.5146], ["C", 0.1667, 1.0, 0.5146], ["C", 0.3333, 0.3333, 0.5146], ["C", 0.5, 0.6667, 0.5146], ["C", 0.5, 0.1667, 0.5146], ["C", 0.6667, 0.5, 0.5146], ["C", 0.8333, 0.8333, 0.5146], ["C", 0.6667, 1.0, 0.5146], ["C", 0.8333, 0.3333, 0.5146], ["C", 0.0, 0.6667, 0.5146], ["C", 0.0, 0.1667, 0.5146], ["Si", 0.1667, 0.5, 0.4744], ["Si", 0.3333, 0.8333, 0.4744], ["Si", 0.1667, 1.0, 0.4744], ["Si", 0.3333, 0.3333, 0.4744], ["Si", 0.5, 0.6667, 0.4744], ["Si", 0.5, 0.1667, 0.4744], ["Si", 0.6667, 0.5, 0.4744], ["Si", 0.8333, 0.8333, 0.4744], ["Si", 0.6667, 1.0, 0.4744], ["Si", 0.8333, 0.3333, 0.4744], ["Si", 0.0, 0.6667, 0.4744], ["Si", 0.0, 0.1667, 0.4744], ["C", 0.1667, 0.6667, 0.461], ["C", 0.3333, 0.0, 0.461], ["C", 0.1667, 0.1667, 0.461], ["C", 0.3333, 0.5, 0.461], ["C", 0.5, 0.8333, 0.461], ["C", 0.5, 0.3333, 0.461], ["C", 0.6667, 0.6667, 0.461], ["C", 0.8333, 0.0, 0.461], ["C", 0.6667, 0.1667, 0.461], ["C", 0.8333, 0.5, 0.461], ["C", 0.0, 0.8333, 0.461], ["C", 0.0, 0.3333, 0.461], ["Si", 0.1667, 0.6667, 0.421], ["Si", 0.3333, 0.0, 0.421], ["Si", 0.1667, 0.1667, 0.421], ["Si", 0.3333, 0.5, 0.421], ["Si", 0.5, 0.8333, 0.421], ["Si", 0.5, 0.3333, 0.421], ["Si", 0.6667, 0.6667, 0.421], ["Si", 0.8333, 0.0, 0.421], ["Si", 0.6667, 0.1667, 0.421], ["Si", 0.8333, 0.5, 0.421], ["Si", 0.0, 0.8333, 0.421], ["Si", 0.0, 0.3333, 0.421], ["C", 1.0, 0.5, 0.4078], ["C", 0.1667, 0.8333, 0.4078], ["C", 0.0, 0.0, 0.4078], ["C", 0.1667, 0.3333, 0.4078], ["C", 0.3333, 0.6667, 0.4078], ["C", 0.3333, 0.1667, 0.4078], ["C", 0.5, 0.5, 0.4078], ["C", 0.6667, 0.8333, 0.4078], ["C", 0.5, 1.0, 0.4078], ["C", 0.6667, 0.3333, 0.4078], ["C", 0.8333, 0.6667, 0.4078], ["C", 0.8333, 0.1667, 0.4078], ["Si", 1.0, 0.5, 0.3676], ["Si", 0.1667, 0.8333, 0.3676], ["Si", 0.0, 0.0, 0.3676], ["Si", 0.1667, 0.3333, 0.3676], ["Si", 0.3333, 0.6667, 0.3676], ["Si", 0.3333, 0.1667, 0.3676], ["Si", 0.5, 0.5, 0.3676], ["Si", 0.6667, 0.8333, 0.3676], ["Si", 0.5, 1.0, 0.3676], ["Si", 0.6667, 0.3333, 0.3676], ["Si", 0.8333, 0.6667, 0.3676], ["Si", 0.8333, 0.1667, 0.3676], ["C", 0.1667, 0.6667, 0.3542], ["C", 0.3333, 0.0, 0.3542], ["C", 0.1667, 0.1667, 0.3542], ["C", 0.3333, 0.5, 0.3542], ["C", 0.5, 0.8333, 0.3542], ["C", 0.5, 0.3333, 0.3542], ["C", 0.6667, 0.6667, 0.3542], ["C", 0.8333, 0.0, 0.3542], ["C", 0.6667, 0.1667, 0.3542], ["C", 0.8333, 0.5, 0.3542], ["C", 0.0, 0.8333, 0.3542], ["C", 0.0, 0.3333, 0.3542], ["H", 0.1667, 0.6667, 0.3315], ["H", 0.3333, 0.0, 0.3315], ["H", 0.1667, 0.1667, 0.3315], ["H", 0.3333, 0.5, 0.3315], ["H", 0.5, 0.8333, 0.3315], ["H", 0.5, 0.3333, 0.3315], ["H", 0.6667, 0.6667, 0.3315], ["H", 0.8333, 0.0, 0.3315], ["H", 0.6667, 0.1667, 0.3315], ["H", 0.8333, 0.5, 0.3315], ["H", 0.0, 0.8333, 0.3315], ["H", 0.0, 0.3333, 0.3315], ["Si", 0.0042, 0.5061, 0.9995], ["Si", 0.165, 0.8365, 0.9999], ["Si", 0.9987, 0.0055, 0.9983], ["Si", 0.165, 0.3363, 0.999], ["Si", 0.3332, 0.673, 0.9996], ["Si", 0.3318, 0.1684, 0.9997], ["Si", 0.5006, 0.499, 0.9998], ["Si", 0.667, 0.8364, 0.9992], ["Si", 0.4945, 0.0035, 0.999], ["Si", 0.6653, 0.3353, 0.9998], ["Si", 0.8332, 0.6679, 0.0089], ["Si", 0.8323, 0.1712, 0.9978], ["C", 0.1668, 0.6711, 0.0135], ["C", 0.3294, 0.0015, 0.0137], ["C", 0.1649, 0.1694, 0.0127], ["C", 0.3341, 0.5036, 0.0124], ["C", 0.5007, 0.837, 0.0127], ["C", 0.4998, 0.3345, 0.0135], ["C", 0.6656, 0.6682, 0.0135], ["C", 0.8329, 0.0042, 0.0122], ["C", 0.6661, 0.1691, 0.0126], ["C", 0.8346, 0.5012, 0.0137], ["C", 0.9988, 0.8378, 0.0134], ["C", 0.9987, 0.3364, 0.0125], ["Si", 0.1674, 0.6675, 0.0532], ["Si", 0.333, 1.0, 0.0532], ["Si", 0.1659, 0.1673, 0.0527], ["Si", 0.333, 0.5, 0.0527], ["Si", 0.5002, 0.8345, 0.0528], ["Si", 0.4992, 0.3325, 0.0532], ["Si", 0.6656, 0.6668, 0.0543], ["Si", 0.8333, 0.0018, 0.0526], ["Si", 0.6663, 0.1665, 0.0527], ["Si", 0.8336, 0.4991, 0.0542], ["Si", 0.0007, 0.8351, 0.0542], ["Si", 0.9998, 0.3334, 0.0527], ["C", 0.1667, 0.5, 0.0666], ["C", 0.3333, 0.8333, 0.0666], ["C", 0.1667, 1.0, 0.0666], ["C", 0.3333, 0.3333, 0.0666], ["C", 0.5, 0.6667, 0.0666], ["C", 0.5, 0.1667, 0.0666], ["C", 0.6667, 0.5, 0.0666], ["C", 0.8333, 0.8333, 0.0666], ["C", 0.6667, 1.0, 0.0666], ["C", 0.8333, 0.3333, 0.0666], ["C", 0.0, 0.6667, 0.0666], ["C", 0.0, 0.1667, 0.0666], ["Si", 0.1667, 0.5, 0.1068], ["Si", 0.3333, 0.8333, 0.1068], ["Si", 0.1667, 1.0, 0.1068], ["Si", 0.3333, 0.3333, 0.1068], ["Si", 0.5, 0.6667, 0.1068], ["Si", 0.5, 0.1667, 0.1068], ["Si", 0.6667, 0.5, 0.1068], ["Si", 0.8333, 0.8333, 0.1068], ["Si", 0.6667, 1.0, 0.1068], ["Si", 0.8333, 0.3333, 0.1068], ["Si", 0.0, 0.6667, 0.1068], ["Si", 0.0, 0.1667, 0.1068], ["C", 0.1667, 0.6667, 0.1202], ["C", 0.3333, 0.0, 0.1202], ["C", 0.1667, 0.1667, 0.1202], ["C", 0.3333, 0.5, 0.1202], ["C", 0.5, 0.8333, 0.1202], ["C", 0.5, 0.3333, 0.1202], ["C", 0.6667, 0.6667, 0.1202], ["C", 0.8333, 0.0, 0.1202], ["C", 0.6667, 0.1667, 0.1202], ["C", 0.8333, 0.5, 0.1202], ["C", 0.0, 0.8333, 0.1202], ["C", 0.0, 0.3333, 0.1202], ["Si", 0.1667, 0.6667, 0.1602], ["Si", 0.3333, 0.0, 0.1602], ["Si", 0.1667, 0.1667, 0.1602], ["Si", 0.3333, 0.5, 0.1602], ["Si", 0.5, 0.8333, 0.1602], ["Si", 0.5, 0.3333, 0.1602], ["Si", 0.6667, 0.6667, 0.1602], ["Si", 0.8333, 0.0, 0.1602], ["Si", 0.6667, 0.1667, 0.1602], ["Si", 0.8333, 0.5, 0.1602], ["Si", 0.0, 0.8333, 0.1602], ["Si", 0.0, 0.3333, 0.1602], ["C", 1.0, 0.5, 0.1734], ["C", 0.1667, 0.8333, 0.1734], ["C", 0.0, 0.0, 0.1734], ["C", 0.1667, 0.3333, 0.1734], ["C", 0.3333, 0.6667, 0.1734], ["C", 0.3333, 0.1667, 0.1734], ["C", 0.5, 0.5, 0.1734], ["C", 0.6667, 0.8333, 0.1734], ["C", 0.5, 1.0, 0.1734], ["C", 0.6667, 0.3333, 0.1734], ["C", 0.8333, 0.6667, 0.1734], ["C", 0.8333, 0.1667, 0.1734], ["Si", 1.0, 0.5, 0.2136], ["Si", 0.1667, 0.8333, 0.2136], ["Si", 0.0, 0.0, 0.2136], ["Si", 0.1667, 0.3333, 0.2136], ["Si", 0.3333, 0.6667, 0.2136], ["Si", 0.3333, 0.1667, 0.2136], ["Si", 0.5, 0.5, 0.2136], ["Si", 0.6667, 0.8333, 0.2136], ["Si", 0.5, 1.0, 0.2136], ["Si", 0.6667, 0.3333, 0.2136], ["Si", 0.8333, 0.6667, 0.2136], ["Si", 0.8333, 0.1667, 0.2136], ["C", 0.1667, 0.6667, 0.227], ["C", 0.3333, 0.0, 0.227], ["C", 0.1667, 0.1667, 0.227], ["C", 0.3333, 0.5, 0.227], ["C", 0.5, 0.8333, 0.227], ["C", 0.5, 0.3333, 0.227], ["C", 0.6667, 0.6667, 0.227], ["C", 0.8333, 0.0, 0.227], ["C", 0.6667, 0.1667, 0.227], ["C", 0.8333, 0.5, 0.227], ["C", 0.0, 0.8333, 0.227], ["C", 0.0, 0.3333, 0.227], ["H", 0.1667, 0.6667, 0.2497], ["H", 0.3333, 0.0, 0.2497], ["H", 0.1667, 0.1667, 0.2497], ["H", 0.3333, 0.5, 0.2497], ["H", 0.5, 0.8333, 0.2497], ["H", 0.5, 0.3333, 0.2497], ["H", 0.6667, 0.6667, 0.2497], ["H", 0.8333, 0.0, 0.2497], ["H", 0.6667, 0.1667, 0.2497], ["H", 0.8333, 0.5, 0.2497], ["H", 0.0, 0.8333, 0.2497], ["H", 0.0, 0.3333, 0.2497], ["O", 0.9487, 0.9407, 0.9041], ["Y", 0.9036, 0.6201, 0.8127], ["O", 0.6304, 0.337, 0.6764], ["O", 0.838, 0.4228, 0.8525], ["Y", 0.831, 0.0358, 0.776], ["O", 0.5127, 0.7234, 0.8542], ["O", 0.6799, 0.3535, 0.9657], ["O", 0.339, 0.6728, 0.616], ["O", 0.8329, 0.0657, 0.8493], ["O", 0.2505, 0.8873, 0.9044], ["O", 0.9537, 0.5846, 0.9079], ["Ca", 0.0817, 0.2168, 0.7078], ["O", 0.0629, 0.1958, 0.7899], ["O", 0.1654, 0.3971, 0.8526], ["Y", 0.0574, 0.5038, 0.8706], ["Ca", 0.5331, 0.0494, 0.7999], ["O", 0.8132, 0.6343, 0.6158], ["O", 0.0655, 0.8062, 0.7912], ["O", 0.4822, 0.5139, 0.6149], ["Ca", 0.8521, 0.4723, 0.645], ["O", 0.9507, 0.0183, 0.6733], ["O", 0.8176, 0.7144, 0.8491], ["O", 0.5299, 0.1307, 0.7292], ["Ca", 0.0244, 0.1799, 0.9292], ["O", 0.8566, 0.0962, 0.7301], ["O", 0.3666, 0.1775, 0.6168], ["Ca", 0.5339, 0.4619, 0.653], ["Ca", 0.3736, 0.4908, 0.876], ["Y", 0.1672, 0.6982, 0.9339], ["O", 0.1637, 0.3435, 0.9644], ["Y", 0.4104, 0.2234, 0.7078], ["O", 0.5427, 0.771, 0.7265], ["Ca", 0.0724, 0.8757, 0.7476], ["Y", 0.6175, 0.654, 0.7585], ["O", 0.9418, 0.6718, 0.6732], ["Ca", 0.6325, 0.9804, 0.9409], ["Y", 0.7405, 0.8557, 0.8758], ["O", 0.8241, 0.7772, 0.7315], ["Y", 0.7545, 0.8971, 0.7039], ["Ca", 0.6569, 0.3382, 0.7648], ["O", 0.3238, 0.6756, 0.9649], ["Y", 0.2975, 0.2874, 0.7744], ["O", 0.0052, 0.5182, 0.965], ["Ca", 0.4997, 0.3181, 0.9359], ["Y", 0.4161, 0.8879, 0.731], ["O", 0.3329, 0.1711, 0.9657], ["Y", 0.3947, 0.8388, 0.8746], ["O", 0.5117, 0.9814, 0.6163], ["O", 0.1909, 0.0948, 0.8495], ["O", 0.4376, 0.2149, 0.7959], ["Ca", 0.191, 0.1426, 0.6455], ["O", 0.1353, 0.2949, 0.6166], ["O", 0.9905, 0.997, 0.6165], ["O", 0.2188, 0.1479, 0.7359], ["Y", 0.733, 0.5195, 0.8798], ["Ca", 0.385, 0.5477, 0.7065], ["Ca", 0.2201, 0.7217, 0.8021], ["O", 0.3128, 0.3417, 0.6783], ["O", 0.862, 0.4386, 0.7301], ["Ca", 0.7475, 0.2204, 0.7052], ["O", 0.6522, 0.0206, 0.67], ["O", 0.9978, 0.9982, 0.9637], ["O", 0.656, 0.3064, 0.9032], ["Y", 0.3461, 0.5102, 0.9403], ["O", 0.2763, 0.6159, 0.9034], ["O", 0.1641, 0.4388, 0.7295], ["Ca", 0.1871, 0.0138, 0.9353], ["O", 0.184, 0.781, 0.7196], ["Y", 0.5193, 0.1417, 0.6456], ["O", 0.7097, 0.5494, 0.7881], ["Ca", 0.1903, 0.8179, 0.6658], ["O", 0.6203, 0.9631, 0.8944], ["O", 0.1773, 0.7266, 0.8508], ["O", 0.3079, 0.3299, 0.9135], ["Y", 0.5865, 0.6244, 0.8216], ["Ca", 0.8812, 0.1368, 0.6435], ["Y", 0.5155, 0.8014, 0.6458], ["O", 0.6507, 0.7065, 0.6705], ["O", 0.833, 0.1765, 0.9625], ["Ca", 0.9885, 0.3647, 0.7676], ["O", 0.5037, 0.06, 0.8484], ["Ca", 0.0802, 0.869, 0.8704], ["O", 0.1545, 0.8377, 0.6191], ["Y", 0.8413, 0.3703, 0.9343], ["O", 0.0199, 0.5178, 0.7981], ["O", 0.1445, 0.8341, 0.9656], ["Y", 0.0562, 0.1841, 0.8377], ["Y", 0.8663, 0.8057, 0.6452], ["O", 0.6598, 0.6499, 0.9048], ["O", 0.6934, 0.8474, 0.6163], ["O", 0.5302, 0.4434, 0.7312], ["Y", 0.4163, 0.2057, 0.8421], ["O", 0.3276, 0.0594, 0.6726], ["O", 0.968, 0.3532, 0.6738], ["Y", 0.7305, 0.1817, 0.8711], ["O", 0.6717, 0.3153, 0.6161], ["O", 0.7514, 0.1826, 0.7814], ["Ca", 0.8209, 0.7762, 0.9393], ["O", 0.4828, 0.0047, 0.9653], ["Y", 0.0707, 0.5475, 0.7071], ["Ca", 0.7649, 0.5641, 0.7074], ["O", 0.5123, 0.5029, 0.9653], ["O", 0.3026, 0.6699, 0.6762], ["O", 0.4241, 0.5128, 0.7871], ["O", 0.398, 0.8679, 0.774], ["O", 0.528, 0.4352, 0.8522], ["O", 0.9257, 0.2867, 0.9011], ["Ca", 0.1843, 0.4833, 0.6432], ["O", 0.6908, 0.8213, 0.7914], ["O", 0.0108, 0.4833, 0.6153], ["O", 0.6718, 0.8261, 0.9649]]}, "definitions": "The barrier for holes is the channel's valence edge less the insulator's, and that for electrons is the insulator's conduction edge less the channel's. By our own rule, the glass's valence edge passes over one filled level for every 20 anions, which in oxides usually puts it 0.2 to 0.7 eV under the highest, and with nitrogen can put it further. Its conduction edge passes over up to as many empty levels that are spread over fewer than ten atoms.", "run_times": ["r²SCAN and HSE06 on the channel's crystal (8 atoms): 8 s on 16 vCPUs (Intel Xeon).", "melt, quench and vibrations of the glass with PET-MAD, 6 runs (108 atoms): 1,524 to 2,472 s each on 4 vCPUs (AMD EPYC).", "r²SCAN relaxation of the glass in the DFT code, 6 runs (108 atoms): 68 to 1,044 s each on 16 vCPUs (AMD EPYC, Intel Xeon).", "levels of the glass in the DFT code, once with HSE06 and twice with dielectric-dependent PBE0, 6 runs (108 atoms): 237 to 652 s each on 16 vCPUs (AMD EPYC, Intel Xeon).", "melt and quench of the insulator on the channel with PET-MAD, 10 runs (279 atoms): 643 to 1,444 s each on 16 vCPUs (AMD EPYC, Intel Xeon).", "r²SCAN relaxation of the stack in the DFT code, 10 runs (375 atoms): 232 to 498 s each on 16 vCPUs (AMD EPYC, Intel Xeon)."]}